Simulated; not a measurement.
{"formula": "Ca2GaAl", "space_group": "P4/mmm", "property": "relaxed structure and formation energy", "method": {"name": "r²SCAN", "program": "dft", "known_error": "On alloys and other crystals with few anions or none in our tests, it missed measured formation enthalpies by 0.05 eV per atom and volumes by 1.5% on average. Its competing phases and elements may have used any of our builds. Put on one zero, their energies agreed within 0.13 meV per atom in nine of ten, but about one magnetic run in fifty ended in another state."}, "notes": ["A learned potential took the relaxation's first steps, and DFT finished it. No distortion of lower symmetry was looked for, except any that an order of spins or orbitals brings, so the crystal may be unstable against one.", "The hull is built from a list of measured and predicted phases of these elements, in the same method. Most of those were relaxed by a learned potential and then loosely by DFT, which in a few left the potential's cell as it was.", "The states at the Fermi level are averaged over about 0.1 eV.", "The formation energy is relative to fcc Ca, α-Ga and fcc Al."], "structure": {"cell": {"a": 3.677, "c": 7.373}, "sites": [["Ca", "2g", 0, 0, 0.2426], ["Ga", "1c", 0.5, 0.5, 0], ["Al", "1d", 0.5, 0.5, 0.5]], "relaxed_in": "r²SCAN", "before_relaxation": {"source": "a calculated one from the Alexandria database", "space_group": "P4/mmm", "cell": {"a": 3.675, "c": 7.442}, "sites": [["Ca", "2g", 0, 0, 0.2449], ["Ga", "1c", 0.5, 0.5, 0], ["Al", "1d", 0.5, 0.5, 0.5]]}}, "values": {"formation_energy_eV_per_atom": -0.34, "energy_above_hull_meV_per_atom": 85, "cohesive_energy_eV_per_atom": 2.99, "band_gap_eV": 0.0, "states_at_fermi_level_per_eV_per_atom": 0.43, "unenhanced_sommerfeld_coefficient_mJ_per_K2_per_mol_of_atoms": 1.02, "density_g_per_cm3": 2.95, "volume_Å3_per_atom": 24.92, "magnetic_order": "none", "dimensions_of_bonding": 3, "is_polar": false, "nearest_neighbours_Å": {"Ca–Ga": 3.16, "Ca–Al": 3.22}, "neighbours": {"Ca": "4 Ga at 3.16 Å, 4 Al at 3.22 Å and 5 Ca (1 at 3.58 and 4 at 3.68 Å)", "Ga": "8 Ca at 3.16 Å [cube]", "Al": "8 Ca at 3.22 Å"}, "shortest_distances_of_other_pairs_Å": {"Ga–Ga": 3.68, "Al–Al": 3.68, "Ga–Al": 3.69}, "lowest_mixture_of_other_formulas": [{"formula": "Ca8Ga7", "space_group": "P2_13", "share_of_atoms": 0.399, "formation_energy_eV_per_atom": -0.519, "structure_is_by_analogy": true}, {"formula": "CaAl2", "space_group": "Fd-3m", "share_of_atoms": 0.375, "formation_energy_eV_per_atom": -0.363, "structure_is_from": "the Materials Project"}, {"formula": "Ca28Ga11", "space_group": "Imm2", "share_of_atoms": 0.226, "formation_energy_eV_per_atom": -0.362, "structure_is_from": "the Materials Project"}], "energy_above_that_mixture_meV_per_atom": 85}, "notes_on_the_results": {"notes": ["Another structure of this formula, one from Alexandria in space group Cmcm, lies 65 meV per atom below the crystal. That structure has a formation energy of −0.405 eV per atom and 24.7 Å³ per atom, and is listed with 8 atoms in its primitive cell. On its own mesh of k-points, that structure's gap is zero in r²SCAN.", "No lower state came from starting with parallel or opposed spins."]}, "run_times": {"relaxation_and_ground_state": ["The learned potential PET-MAD, first guess at the structure, which DFT may not use (4 atoms): 14 s on 4 vCPUs (AMD EPYC).", "r²SCAN single point, 10 runs: from 6 s (4 atoms, 392 k-points, light settings) to 14 s (8 atoms, 200 k-points, spin-polarised, light settings) on 4 vCPUs (Intel Xeon), summing to 1.7 min.", "r²SCAN relaxation (4 atoms, 384 k-points, 5 steps): 13 s on 4 vCPUs (Intel Xeon).", "r²SCAN relaxation (4 atoms, 2,028 k-points, 5 steps): 17 s on 16 vCPUs (Intel Xeon).", "r²SCAN single point with band energies (4 atoms, 432 k-points, bands at 205 k-points): 11 s on 4 vCPUs (Intel Xeon).", "Together these used 14 vCPU-minutes."]}}